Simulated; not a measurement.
{"formula": "FrCu2Cl3", "space_group": "Cmcm", "property": "spin–orbit splittings at the band edges", "method": {"name": "r²SCAN with spin–orbit coupling", "program": "dft", "known_error": "In our tests on 11 semiconductors with no atom heavier than tellurium, r²SCAN's split-off energies were typically 5% under the measured ones (in Carrier and Wei, arXiv:cond-mat/0403409), while its gaps are usually too narrow, and its spin splittings have had only one test against measurement (Sakano et al., arXiv:1205.3005)."}, "notes": ["The bands, and so the gap, were made self-consistent with spin–orbit coupling, with no atom moved.", "The crystal has an inversion, which with time reversal keeps every level twofold, so no band's spins are split.", "The remaining notes are on the crystal's structure and ground state.", "Nearly all the compounds of Fr from which the hull is built are copies of like elements' compounds, so a missing competing phase is likelier than usual.", "r²SCAN binds monovalent Cu in halides too weakly against divalent Cu and the metal, by 0.3 to 0.5 eV for each Cu atom in our tests against measurement. So it makes the real CuCl, CuBr and CuI unstable, and halides with less Cu too stable.", "r²SCAN+rVV10 puts Cu's and Ag's filled d levels too high, so such a compound's gap is typically 1 to 2 eV too narrow, and can close."], "values": {"r²SCAN_gap_without_the_coupling_eV": 1.96, "r²SCAN_gap_with_the_coupling_eV": 1.94, "valence_top_at": "Γ", "conduction_bottom_at": "Γ", "valence_spin_splitting_meV": 0, "valence_spin_splitting_coefficient_α_eV_Å": 0, "conduction_spin_splitting_meV": 0, "conduction_spin_splitting_coefficient_α_eV_Å": 0}, "structure": {"cell": {"a": 9.217, "b": 11.724, "c": 5.591}, "sites": [["Fr", "4c", 0, 0.1691, 0.25], ["Cu", "8e", 0.3594, 0, 0], ["Cl", "4c", 0, 0.6259, 0.25], ["Cl", "8g", 0.2237, 0.8866, 0.25]], "relaxed_in": "r²SCAN+rVV10", "starting_structure": "a guess, made by putting other elements into another crystal's structure, with its cell estimated from like compounds, by learned potentials and a fit to DFT's volumes"}, "ground_state": {"method": "r²SCAN+rVV10", "program": "dft", "energy_above_hull_meV_per_atom": 22, "magnetic_order": "none"}, "notes_on_the_results": {"notes": ["Without the coupling, neither edge is a threefold level that lies clear of the other bands, so no split-off energy is given."]}, "run_times": {"this_property": ["r²SCAN single point, 2 runs (12 atoms): 18 s (36 k-points) and 33 s (120 k-points) on 4 vCPUs (Intel Xeon).", "r²SCAN single point with band energies, 2 runs (12 atoms, 36 k-points): 18 s (bands at 4 k-points) and 35 s (bands at 56 k-points) on 4 vCPUs (Intel Xeon).", "r²SCAN+SOC single point with band energies (12 atoms, 36 k-points, with a search for the band edges over many further k-points): 3.9 min on 16 vCPUs (Intel Xeon).", "Together these used 69 vCPU-minutes."]}}